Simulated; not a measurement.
{"formula": "C38H34N6", "space_group": "P-1", "property": "effective masses", "method": {"name": "r²SCAN+rVV10 without spin–orbit coupling or phonons, as the bare bands' conductivity masses, averaged over each edge's carriers at 300 K", "program": "The DFT code and BoltzTraP2 26.3.1", "known_error": "We have no test on crystals of molecules, whose masses depend strongly on the functional, and whose real carriers often hop as small polarons."}, "notes": ["A carrier's mass is the harmonic mean over directions.", "The distance to the next band is the least at one k-point, among the states within 0.1 eV of the edge.", "Values are capped at 50 mₑ. A heavier mass is only rough, and the interpolation's noise can make it far too light.", "Coordinates of k are in the reciprocal axes of the conventional cell."], "caution": "The crystal's structure or ground state is in some doubt; see the notes after the results.", "values": {"electron_mass_mₑ": 1.4, "electron_masses_by_direction_mₑ": {"at 20° from [01−1]": 0.54, "at 19° from [1−10]": 3.7, "at 13° from [111]": 10}, "electron_density_of_states_mass_mₑ": 2.5, "effective_density_of_conduction_states_at_300_K_per_cm3": 1e+20, "conduction_bottom_at": "zone-boundary point k = (0.5, 0.5, 0.5)", "distance_to_the_next_conduction_band_eV": 0.67, "hole_mass_mₑ": 1.8, "hole_masses_by_direction_mₑ": {"at 18° from [01−1]": 0.61, "at 18° from [1−10]": 21, "at 6° from [111]": "over 50"}, "hole_density_of_states_mass_mₑ": 6.1, "effective_density_of_valence_states_at_300_K_per_cm3": 3.7e+20, "valence_top_at": "Γ", "distance_to_the_next_valence_band_eV": 0.22}, "structure": {"cell": {"a": 9.136, "b": 9.414, "c": 10.246, "alpha": 79.92, "beta": 65.81, "gamma": 62.85}, "sites": [["C", "2i", 0.0033, 0.0665, 0.0149], ["C", "2i", 0.0193, 0.8615, 0.6235], ["C", "2i", 0.0462, 0.0855, 0.2368], ["C", "2i", 0.0674, 0.8769, 0.835], ["C", "2i", 0.0719, 0.1683, 0.9111], ["C", "2i", 0.0973, 0.294, 0.941], ["C", "2i", 0.1567, 0.3674, 0.8124], ["C", "2i", 0.1688, 0.2867, 0.7038], ["C", "2i", 0.2006, 0.7711, 0.5509], ["C", "2i", 0.2272, 0.3151, 0.5543], ["C", "2i", 0.2484, 0.7815, 0.765], ["C", "2i", 0.248, 0.4191, 0.27], ["C", "2i", 0.2724, 0.7239, 0.397], ["C", "2i", 0.3063, 0.2615, 0.317], ["C", "2i", 0.3052, 0.4555, 0.1259], ["C", "2i", 0.3134, 0.7311, 0.6244], ["C", "2i", 0.42, 0.136, 0.2141], ["C", "2i", 0.4228, 0.3318, 0.0255], ["C", "2i", 0.4782, 0.1742, 0.0691], ["H", "2i", 0.072, 0.109, 0.4296], ["H", "2i", 0.075, 0.326, 0.0457], ["H", "2i", 0.1186, 0.088, 0.71], ["H", "2i", 0.1874, 0.014, 0.1836], ["H", "2i", 0.1524, 0.5135, 0.349], ["H", "2i", 0.1888, 0.4678, 0.7968], ["H", "2i", 0.1677, 0.7335, 0.3657], ["H", "2i", 0.2476, 0.4243, 0.524], ["H", "2i", 0.2571, 0.5785, 0.092], ["H", "2i", 0.3297, 0.8031, 0.3281], ["H", "2i", 0.3382, 0.7489, 0.8202], ["H", "2i", 0.3772, 0.6021, 0.3744], ["H", "2i", 0.4179, 0.1027, 0.8101], ["H", "2i", 0.4548, 0.6595, 0.5705], ["H", "2i", 0.4305, 0.9222, 1.0089], ["H", "2i", 0.4563, 0.9638, 0.3615], ["H", "2i", 0.4702, 0.3582, 0.9125], ["N", "2i", 0.1172, 0.1674, 0.7656], ["N", "2i", 0.2569, 0.2194, 0.4607], ["N", "2i", 0.4696, 0.9799, 0.2579]], "relaxed_in": "r²SCAN+rVV10", "starting_structure": "a measured one from the Crystallography Open Database"}, "ground_state": {"method": "r²SCAN+rVV10", "program": "dft", "energy_above_hull_meV_per_atom": 170, "magnetic_order": "none"}, "notes_on_the_results": {"notes": ["The valence band comes within 0.02 eV of its top at the zone-boundary point k = (0.5, 0.5, 0.5) too.", "Holes, whose edge lies at Γ: 0.61 mₑ at 18° from [01−1], 21.2 at 18° from [1−10] and 120 at 6° from [111], with a harmonic mean of 1.77. Their band comes within 0.02 eV of that edge at the zone-boundary point k = (0.5, 0.5, 0.5), where the gap counts as direct. Their density-of-states mass, with all bands and valleys, is 6.06 mₑ. At the edge's own wavevector, the next band lies 0.43 eV lower. Among the states within 0.1 eV of the edge, that vertical distance falls to about 0.22 eV.", "The remaining notes are on the crystal's structure and ground state.", "In our tests on crystals of molecules, so narrow a gap in r²SCAN+rVV10 was typically 25 to 40% narrower than HSE06's, which may itself be too narrow."]}, "run_times": {"this_property": ["r²SCAN+rVV10 single point with band energies, 6 runs (78 atoms, 3×3×3 k-mesh): from 18 s (bands at 1 k-point) to 2.4 min (bands at 320 k-points) on 16 vCPUs (Intel Xeon), summing to 7.5 min.", "BoltzTraP2, band interpolation and Boltzmann transport (78 atoms, 3 bands, 574 irreducible k-points): 4 s on 4 vCPUs (Intel Xeon).", "Together these used 2.0 vCPU-hours."]}}